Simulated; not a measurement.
{"formula": "La8IrAg2", "space_group": "C2/m", "property": "Mössbauer parameters", "of": {"nucleus": "193Ir"}, "method": {"name": "r²SCAN", "program": "dft", "known_error": "These runs use's own PAW data, which differ from the ground state's."}, "notes": ["Spin–orbit coupling is left out, which can move the gradients at and beside Ir. In our tests it moved some heavy elements' by next to nothing, and Bi's in Bi₂Se₃ by over half."], "structure": {"cell": {"a": 19.031, "b": 5.449, "c": 7.017, "beta": 110.53}, "sites": [["La", "4i", 0.0885, 0, 0.443], ["La", "4i", 0.1634, 0, 0.0092], ["La", "4i", 0.2944, 0, 0.6689], ["La", "4i", 0.4794, 0, 0.1952], ["Ir", "2a", 0, 0, 0], ["Ag", "4i", 0.332, 0, 0.2711]], "relaxed_in": "r²SCAN", "starting_structure": "a calculated one from the Alexandria database"}, "values": {"sites": {"Ir": {"isomer_shift_mm_per_s": 2.46, "quadrupole_splitting_mm_per_s": 1.58, "Vzz_1e21_V_per_m2": 9.7, "asymmetry": 0.6, "Vzz_axis": "towards a neighbouring La"}}}, "ground_state": {"method": "r²SCAN", "program": "dft", "energy_above_hull_meV_per_atom": null, "magnetic_order": "none"}, "notes_on_the_results": {"notes": ["The parameters are for atoms at rest. Velocities are for the γ ray of 73 keV. The splitting has the sign of eQVzz, for the ground level's tabulated quadrupole moment Q of +751 mb (Stone, IAEA, INDC(NDS)-0833, 2021).", "By Löwdin's projections in the DFT code, Ir's d orbitals hold 8.04 electrons, and dxy + dx²−y² − (dxz + dyz)/2 − dz² is +0.01, with z along the axis of Vzz. These counts move charge from anions to cations, so they compare only between sites with like neighbours, and to about 0.03 electron. A positive imbalance makes Vzz more positive, but uneven p orbitals, which aren't counted, often outweigh it.", "The isomer shift is against Ir metal, from the density at the nucleus by a straight line that is fitted to the measured shifts of 7 sites. So few sites make the known error itself unsure, and five of them are complex ions, which we calculated in salts of our own choice.", "The remaining notes are on the crystal's structure and ground state.", "We don't give the energy above the hull, which is in doubt."]}, "run_times": {"this_property": ["r²SCAN single point with electric field gradients (11 atoms, 576 k-points): 4.2 min on 4 vCPUs (Intel Xeon).", "r²SCAN single point with electric field gradients on a coarser k-mesh as a check (11 atoms, 288 k-points): 85 s on 4 vCPUs (Intel Xeon).", "r²SCAN single point (11 atoms, 288 k-points): 40 s on 16 vCPUs (Intel Xeon).", "Together these used 33 vCPU-minutes."]}}